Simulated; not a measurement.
{"formula": "SrHgNpBr6", "space_group": "P312", "property": "magnetic ground state among collinear orders", "method": {"name": "r²SCAN+rVV10", "program": "dft", "known_error": "On compounds of Ce, Yb and the actinides in our tests, it told rightly whether a magnet has a net moment or is an antiferromagnet in 29 of 41, and gave moments to 30 of 43 that have no magnetic order."}, "notes": ["The moments are spins alone, and a site's is that within a sphere whose radius is about 0.4 of its atom's shortest bond.", "The values with spin–orbit coupling rest on a further run, with no atom moved and the spins started along c. All the others leave it out. A small change in an actinide's spin doesn't show that the coupling matters little.", "A partly filled 5f shell has several states in r²SCAN, and a calculation can end in one that is up to 0.1 eV per atom above the lowest, with another gap and another ranking of the magnetic orders.", "The moments on neptunium are the spins alone, without the orbital moment, which opposes the spin and is usually as large or larger. The real moments on neptunium, and their order, may be quite different, or they may vanish.", "r²SCAN puts the filled 5f levels of neptunium too high and the empty ones too low, so the real gap may be much wider than r²SCAN's, as it was by 1.5 to 2 eV in our tests of three dioxides."], "caution": "Some of these results are doubtful; see the notes after them.", "structure": {"cell": {"a": 7.676, "c": 6.952}, "sites": [["Sr", "1a", 0, 0, 0], ["Hg", "1d", "1/3", "2/3", 0.5], ["Np", "1e", "2/3", "1/3", 0], ["Br", "6l", 0.3597, 0.055, 0.7658]], "relaxed_in": "r²SCAN+rVV10", "starting_structure": "a calculated one from the Alexandria database"}, "values": {"magnetic_order": "ferromagnetic", "kind_of_order_is_decided_in_this_method": false, "net_moment_μB_per_formula_unit": 3.0, "magnetisation_T": 0.099, "site_moments_μB": {"Hg": -0.05, "Np": 3.05, "Br": -0.03}, "with_spin_orbit": {"sizes_of_spin_moments_μB": {"Np": 2.88}, "net_spin_moment_μB_per_formula_unit": 2.88}, "without_it_on_the_same_k_points": {"sizes_of_spin_moments_μB": {"Np": 3.05}, "net_spin_moment_μB_per_formula_unit": 3.0}, "list_of_orders": [{"order": "spins opposed in all of the Np–Np pairs at 6.95 Å and none at 7.68 Å", "energy_meV_per_magnetic_atom": -0.1}, {"order": "parallel spins", "energy_meV_per_magnetic_atom": 0}, {"order": "spins opposed in none of the Np–Np pairs at 6.95 Å and 2/3 at 7.68 Å", "energy_meV_per_magnetic_atom": 0.1}, {"order": "spins opposed in all of the Np–Np pairs at 6.95 Å and 2/3 at 7.68 Å", "energy_meV_per_magnetic_atom": 0.6}]}, "ground_state": {"method": "r²SCAN+rVV10", "program": "dft", "energy_above_hull_meV_per_atom": 167}, "notes_on_the_results": {"notes": ["By their coarse meshes of k-points, the list's energies can be several meV off.", "The lowest orders that were compared lie within 1 meV per magnetic atom of each other, so in this method the crystal would order only below about 10 K, if at all, unless other pairs of spins couple more strongly.", "The crystal's relaxation moved far from the starting structure.", "The crystal's strongest bonds, judged by their lengths, formed layers before its relaxation, and now form a three-dimensional network.", "The magnetic order is undecided, since the lowest states are too close to rank with confidence. One of them has opposed spins and no net moment, and the values are for another.", "No state is clearly lower than this one, of those found from eight collinear starts. The list's distances and energies, per Np, are from rougher runs with fewer k-points, on the structure relaxed from parallel spins. With the full k-points, and relaxed only where that promised a gain, the best other state lies 0.1 meV per Np lower. That is so slight that parallel spins are shown by convention. The gap depends on the order: in r²SCAN+rVV10 and on the same k-points, another state, with opposed spins and no net moment, has a gap that is 0.07 eV wider."]}}